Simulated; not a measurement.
{"formula": "AgIn2Ga5", "space_group": "P2_1/m", "property": "electric field gradients and quadrupole couplings", "method": {"name": "r²SCAN", "program": "dft", "known_error": "In our tests on 74 crystals, 83 quadrupole couplings of various elements lay typically 10% from the measured ones, and within 25% four times in five, though small ones can be far off."}, "notes": ["The gradients are for atoms at rest. Vzz is the tensor's principal value of largest size. A coupling is the size of eQVzz/h, for the isotope's tabulated quadrupole moment Q (Stone, IAEA, INDC(NDS)-0833, 2021). A site's number counts its element's sites in the structure's order.", "Spin–orbit coupling is left out, which can move the gradients at and beside In. In our tests it moved some heavy elements' by next to nothing, and Bi's in Bi₂Se₃ by over half.", "At Ag, In1 and In2, a coarser mesh of k-points may change the gradient by up to a quarter, or by 0.04 × 10²¹ V/m² where it is small."], "caution": "Some of these results are doubtful; see the notes after them.", "structure": {"cell": {"a": 4.064, "b": 9.656, "c": 8.541, "beta": 103.25}, "sites": [["Ag", "2e", 0.4577, 0.25, 0.9202], ["In", "2a", 0, 0, 0], ["In", "2e", 0.8221, 0.25, 0.6459], ["Ga", "2e", 0.6199, 0.25, 0.2285], ["Ga", "4f", 0.2002, 0.1129, 0.3969], ["Ga", "4f", 0.3532, 0.0342, 0.7116]], "relaxed_in": "r²SCAN", "starting_structure": "a calculated one from the Alexandria database"}, "values": {"sites": {"Ag": {"Vzz_1e21_V_per_m2": 6.82, "asymmetry": 0.72}, "In1": {"Vzz_1e21_V_per_m2": 4.73, "asymmetry": 0.37, "isotope": "115In", "quadrupole_coupling_size_MHz": 88.3, "highest_NQR_line_MHz": 14.6}, "In2": {"Vzz_1e21_V_per_m2": -4.74, "asymmetry": 0.08, "isotope": "115In", "quadrupole_coupling_size_MHz": 88.5, "highest_NQR_line_MHz": 14.7}, "Ga1": {"Vzz_1e21_V_per_m2": -3.52, "asymmetry": 0.23, "Vzz_axis": "towards a neighbouring Ag", "isotope": "69Ga", "quadrupole_coupling_size_MHz": 14.5, "highest_NQR_line_MHz": 7.33}, "Ga2": {"Vzz_1e21_V_per_m2": 1.12, "asymmetry": 0.64, "Vzz_axis": "towards a neighbouring Ga", "isotope": "69Ga", "quadrupole_coupling_size_MHz": 4.64, "highest_NQR_line_MHz": 2.48}, "Ga3": {"Vzz_1e21_V_per_m2": 2.48, "asymmetry": 0.63, "Vzz_axis": "at 84° to its shortest bond (to Ga)", "isotope": "69Ga", "quadrupole_coupling_size_MHz": 10.3, "highest_NQR_line_MHz": 5.47}}}, "ground_state": {"method": "r²SCAN", "program": "dft", "energy_above_hull_meV_per_atom": 100, "magnetic_order": "none"}, "notes_on_the_results": {"notes": ["At Ga2, a coarser mesh of k-points changes the gradient by 6%.", "At Ga3, a coarser mesh of k-points changes the gradient by 7%.", "By Löwdin's projections, Ga1's p orbital along the axis of Vzz holds 0.74 electrons, and the two across it 0.58 each on average; Ga2's p orbital along the axis of Vzz holds 0.64 electrons, and the two across it 0.65 each on average; Ga3's p orbital along the axis of Vzz holds 0.66 electrons, and the two across it 0.73 each on average. These counts move charge from anions to cations, so they compare only between sites with like neighbours, and to about 0.03 electron. In our tests an imbalance of under 0.2 electron followed the gradient poorly."]}, "run_times": {"this_property": ["r²SCAN single point with electric field gradients, 2 runs (16 atoms): 21 s (288 k-points) and 34 s (576 k-points) on 16 vCPUs (AMD EPYC).", "r²SCAN single point (16 atoms, 288 k-points): 25 s on 16 vCPUs (AMD EPYC).", "Together these used 21 vCPU-minutes."]}}